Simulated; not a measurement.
{"series": "Core levels after adsorption of BCl3 on monoclinic HfO₂(001)", "what_changes": "how the surface is ended", "about": "These values are gathered from the members' own records, and the series may have further members that aren't given here. A pair of members is compared in the methods that have both. The methods disagree on it if two put it in opposite orders, each by more than any stated margin, and it's otherwise too close to tell if one is within that margin. Signs are counted likewise. A percentage is null where the mean size is within the margin. Agreement between methods doesn't show that they're right.", "quantities": [{"quantity": "B 1s binding energy from the clean face's vacuum level, in eV", "methods_and_checks": ["Plane-wave PAW DFT in VASP 6.6.1, as the difference of total energies with and without a core hole, corrected on a surface for the hole's periodic images. Each functional takes the same structure, which r²SCAN+rVV10 in our DFT code relaxed, mostly from a learned potential's proposal. Each element's binding energies are tied to one measured line, so the functionals' agreement on their size shows little, and it's their changes between members that test them. The runs have a frozen core, and on our test molecules r²SCAN's 2p shifts of Al, Si, P and S were on average 6 to 7% larger than all-electron PySCF's, by up to 0.6 eV, and some metals' were off by as large a share or more. A small shift whose initial- and final-state parts nearly cancel can be off by a larger one. A member with unlike atoms of an element gives the sort that its note names. Unless the quantity names an element, that atom can be of another element from one member to the next, as the one that binds comes first. Outside metals each face has its own zero, its vacuum level, so a change of binding energy between faces includes that of their potentials, and spectra wouldn't show it as it stands. Members can differ in their site and coverage, and their own records have the known errors."], "members": [{"member": "bare monoclinic HfO₂(001)", "note": "1s of B in BCl3, bonded to 3 Cl, and to O of the surface; its sort is unchecked against measurements", "r²SCAN": 198.66, "HSE06": 198.66, "PBEsol": 198.62}, {"member": "fluorinated monoclinic HfO₂(001), with 7.6 bridging F per nm²", "note": "1s of B in BCl3, bonded to 3 Cl, and to O of the surface; its own record has a doubt; its sort is unchecked against measurements", "r²SCAN": 198.2, "HSE06": 198.2, "PBEsol": 198.19}, {"member": "aminated monoclinic HfO₂(001), with 3.8 bridging NH₂ and 3.8 bridging OH per nm²", "note": "1s of B in BCl3, bonded to 3 Cl, and to O of the surface; its sort is unchecked against measurements", "r²SCAN": 197.29, "HSE06": 197.24, "PBEsol": 197.3}, {"member": "hydroxylated monoclinic HfO₂(001), with 7.6 bridging OH per nm²", "note": "1s of B in BCl3, bonded to 3 Cl, and to O of the surface; its sort is unchecked against measurements", "r²SCAN": 197.98, "HSE06": 197.94, "PBEsol": 197.98}], "agreement": {"margin": 0.1, "all methods": {"on_each_member's_sign": {"agree": 4, "disagree": 0}, "on_each_pair's_order": {"agree": 6, "disagree": 0}}, "HSE06 against r²SCAN": {"on_each_member's_sign": {"agree": 4, "disagree": 0}, "on_each_pair's_order": {"agree": 6, "disagree": 0}, "mean_difference": -0.0225, "mean_absolute_difference_as_percent_of_the_mean_size": 0.0, "mean_absolute_difference_in_changes_between_members_as_percent_of_their_mean_size": 4.4}, "PBEsol against r²SCAN": {"on_each_member's_sign": {"agree": 4, "disagree": 0}, "on_each_pair's_order": {"agree": 6, "disagree": 0}, "mean_difference": -0.01, "mean_absolute_difference_as_percent_of_the_mean_size": 0.0, "mean_absolute_difference_in_changes_between_members_as_percent_of_their_mean_size": 3.7}}}, {"quantity": "shift from free BCl3's B bonded to 3 Cl, in eV", "methods_and_checks": ["Plane-wave PAW DFT in VASP 6.6.1, as the difference of total energies with and without a core hole, corrected on a surface for the hole's periodic images. Each functional takes the same structure, which r²SCAN+rVV10 in our DFT code relaxed, mostly from a learned potential's proposal. Each element's binding energies are tied to one measured line, so the functionals' agreement on their size shows little, and it's their changes between members that test them. The runs have a frozen core, and on our test molecules r²SCAN's 2p shifts of Al, Si, P and S were on average 6 to 7% larger than all-electron PySCF's, by up to 0.6 eV, and some metals' were off by as large a share or more. A small shift whose initial- and final-state parts nearly cancel can be off by a larger one. A member with unlike atoms of an element gives the sort that its note names. Unless the quantity names an element, that atom can be of another element from one member to the next, as the one that binds comes first. Outside metals each face has its own zero, its vacuum level, so a change of binding energy between faces includes that of their potentials, and spectra wouldn't show it as it stands. Members can differ in their site and coverage, and their own records have the known errors."], "members": [{"member": "bare monoclinic HfO₂(001)", "note": "1s of B in BCl3, bonded to 3 Cl, and to O of the surface; counted from free BCl3's B bonded to 3 Cl; its sort is unchecked against measurements", "r²SCAN": -1.32, "HSE06": -1.32, "PBEsol": -1.36}, {"member": "fluorinated monoclinic HfO₂(001), with 7.6 bridging F per nm²", "note": "1s of B in BCl3, bonded to 3 Cl, and to O of the surface; counted from free BCl3's B bonded to 3 Cl; its own record has a doubt; its sort is unchecked against measurements", "r²SCAN": -1.78, "HSE06": -1.78, "PBEsol": -1.79}, {"member": "aminated monoclinic HfO₂(001), with 3.8 bridging NH₂ and 3.8 bridging OH per nm²", "note": "1s of B in BCl3, bonded to 3 Cl, and to O of the surface; counted from free BCl3's B bonded to 3 Cl; its sort is unchecked against measurements", "r²SCAN": -2.69, "HSE06": -2.74, "PBEsol": -2.68}, {"member": "hydroxylated monoclinic HfO₂(001), with 7.6 bridging OH per nm²", "note": "1s of B in BCl3, bonded to 3 Cl, and to O of the surface; counted from free BCl3's B bonded to 3 Cl; its sort is unchecked against measurements", "r²SCAN": -2.0, "HSE06": -2.03, "PBEsol": -2.0}], "agreement": {"margin": 0.1, "all methods": {"on_each_member's_sign": {"agree": 4, "disagree": 0}, "on_each_pair's_order": {"agree": 6, "disagree": 0}}, "HSE06 against r²SCAN": {"on_each_member's_sign": {"agree": 4, "disagree": 0}, "on_each_pair's_order": {"agree": 6, "disagree": 0}, "mean_difference": -0.02, "mean_absolute_difference_as_percent_of_the_mean_size": 1.0, "mean_absolute_difference_in_changes_between_members_as_percent_of_their_mean_size": 4.2}, "PBEsol against r²SCAN": {"on_each_member's_sign": {"agree": 4, "disagree": 0}, "on_each_pair's_order": {"agree": 6, "disagree": 0}, "mean_difference": -0.01, "mean_absolute_difference_as_percent_of_the_mean_size": 0.8, "mean_absolute_difference_in_changes_between_members_as_percent_of_their_mean_size": 3.7}}}, {"quantity": "Cl 2p3/2 binding energy from the clean face's vacuum level, in eV", "methods_and_checks": ["Plane-wave PAW DFT in VASP 6.6.1, as the difference of total energies with and without a core hole, corrected on a surface for the hole's periodic images. Each functional takes the same structure, which r²SCAN+rVV10 in our DFT code relaxed, mostly from a learned potential's proposal. Each element's binding energies are tied to one measured line, so the functionals' agreement on their size shows little, and it's their changes between members that test them. The runs have a frozen core, and on our test molecules r²SCAN's 2p shifts of Al, Si, P and S were on average 6 to 7% larger than all-electron PySCF's, by up to 0.6 eV, and some metals' were off by as large a share or more. A small shift whose initial- and final-state parts nearly cancel can be off by a larger one. A member with unlike atoms of an element gives the sort that its note names. Unless the quantity names an element, that atom can be of another element from one member to the next, as the one that binds comes first. Outside metals each face has its own zero, its vacuum level, so a change of binding energy between faces includes that of their potentials, and spectra wouldn't show it as it stands. Members can differ in their site and coverage, and their own records have the known errors."], "members": [{"member": "bare monoclinic HfO₂(001)", "note": "2p3/2 of Cl in BCl3, bonded to B, and to 2 Hf of the surface; its sort is unchecked against measurements", "r²SCAN": 205.21, "HSE06": 205.23, "PBEsol": 205.21}, {"member": "fluorinated monoclinic HfO₂(001), with 7.6 bridging F per nm²", "note": "2p3/2 of Cl in BCl3, bonded to B, and to Hf of the surface; its own record has a doubt; its sort is unchecked against measurements", "r²SCAN": 204.39, "HSE06": 204.43, "PBEsol": 204.41}, {"member": "aminated monoclinic HfO₂(001), with 3.8 bridging NH₂ and 3.8 bridging OH per nm²", "note": "2p3/2 of Cl in BCl3, bonded to B, and to Hf of the surface; its sort is unchecked against measurements", "r²SCAN": 203.62, "HSE06": 203.62, "PBEsol": 203.63}, {"member": "hydroxylated monoclinic HfO₂(001), with 7.6 bridging OH per nm²", "note": "2p3/2 of Cl in BCl3, bonded to B, and to Hf of the surface; its sort is unchecked against measurements", "r²SCAN": 204.38, "HSE06": 204.4, "PBEsol": 204.38}], "agreement": {"margin": 0.1, "all methods": {"on_each_member's_sign": {"agree": 4, "disagree": 0}, "on_each_pair's_order": {"agree": 5, "disagree": 0, "too_close_to_tell": 1}}, "HSE06 against r²SCAN": {"on_each_member's_sign": {"agree": 4, "disagree": 0}, "on_each_pair's_order": {"agree": 5, "disagree": 0, "too_close_to_tell": 1}, "mean_difference": 0.02, "mean_absolute_difference_as_percent_of_the_mean_size": 0.0, "mean_absolute_difference_in_changes_between_members_as_percent_of_their_mean_size": 2.5}, "PBEsol against r²SCAN": {"on_each_member's_sign": {"agree": 4, "disagree": 0}, "on_each_pair's_order": {"agree": 5, "disagree": 0, "too_close_to_tell": 1}, "mean_difference": 0.0075, "mean_absolute_difference_as_percent_of_the_mean_size": 0.0, "mean_absolute_difference_in_changes_between_members_as_percent_of_their_mean_size": 1.5}}}, {"quantity": "shift from free BCl3's Cl bonded to B, in eV", "methods_and_checks": ["Plane-wave PAW DFT in VASP 6.6.1, as the difference of total energies with and without a core hole, corrected on a surface for the hole's periodic images. Each functional takes the same structure, which r²SCAN+rVV10 in our DFT code relaxed, mostly from a learned potential's proposal. Each element's binding energies are tied to one measured line, so the functionals' agreement on their size shows little, and it's their changes between members that test them. The runs have a frozen core, and on our test molecules r²SCAN's 2p shifts of Al, Si, P and S were on average 6 to 7% larger than all-electron PySCF's, by up to 0.6 eV, and some metals' were off by as large a share or more. A small shift whose initial- and final-state parts nearly cancel can be off by a larger one. A member with unlike atoms of an element gives the sort that its note names. Unless the quantity names an element, that atom can be of another element from one member to the next, as the one that binds comes first. Outside metals each face has its own zero, its vacuum level, so a change of binding energy between faces includes that of their potentials, and spectra wouldn't show it as it stands. Members can differ in their site and coverage, and their own records have the known errors."], "members": [{"member": "bare monoclinic HfO₂(001)", "note": "2p3/2 of Cl in BCl3, bonded to B, and to 2 Hf of the surface; counted from free BCl3's Cl bonded to B; its sort is unchecked against measurements", "r²SCAN": -1.67, "HSE06": -1.66, "PBEsol": -1.65}, {"member": "fluorinated monoclinic HfO₂(001), with 7.6 bridging F per nm²", "note": "2p3/2 of Cl in BCl3, bonded to B, and to Hf of the surface; counted from free BCl3's Cl bonded to B; its own record has a doubt; its sort is unchecked against measurements", "r²SCAN": -2.48, "HSE06": -2.46, "PBEsol": -2.46}, {"member": "aminated monoclinic HfO₂(001), with 3.8 bridging NH₂ and 3.8 bridging OH per nm²", "note": "2p3/2 of Cl in BCl3, bonded to B, and to Hf of the surface; counted from free BCl3's Cl bonded to B; its sort is unchecked against measurements", "r²SCAN": -3.26, "HSE06": -3.27, "PBEsol": -3.24}, {"member": "hydroxylated monoclinic HfO₂(001), with 7.6 bridging OH per nm²", "note": "2p3/2 of Cl in BCl3, bonded to B, and to Hf of the surface; counted from free BCl3's Cl bonded to B; its sort is unchecked against measurements", "r²SCAN": -2.5, "HSE06": -2.49, "PBEsol": -2.48}], "agreement": {"margin": 0.1, "all methods": {"on_each_member's_sign": {"agree": 4, "disagree": 0}, "on_each_pair's_order": {"agree": 5, "disagree": 0, "too_close_to_tell": 1}}, "HSE06 against r²SCAN": {"on_each_member's_sign": {"agree": 4, "disagree": 0}, "on_each_pair's_order": {"agree": 5, "disagree": 0, "too_close_to_tell": 1}, "mean_difference": 0.0075, "mean_absolute_difference_as_percent_of_the_mean_size": 0.5, "mean_absolute_difference_in_changes_between_members_as_percent_of_their_mean_size": 1.9}, "PBEsol against r²SCAN": {"on_each_member's_sign": {"agree": 4, "disagree": 0}, "on_each_pair's_order": {"agree": 5, "disagree": 0, "too_close_to_tell": 1}, "mean_difference": 0.02, "mean_absolute_difference_as_percent_of_the_mean_size": 0.8, "mean_absolute_difference_in_changes_between_members_as_percent_of_their_mean_size": 0.0}}}, {"quantity": "shift from the substrate's own line, of a surface atom that the species has changed, in eV", "methods_and_checks": ["Plane-wave PAW DFT in VASP 6.6.1, as the difference of total energies with and without a core hole, corrected on a surface for the hole's periodic images. Each functional takes the same structure, which r²SCAN+rVV10 in our DFT code relaxed, mostly from a learned potential's proposal. Each element's binding energies are tied to one measured line, so the functionals' agreement on their size shows little, and it's their changes between members that test them. The runs have a frozen core, and on our test molecules r²SCAN's 2p shifts of Al, Si, P and S were on average 6 to 7% larger than all-electron PySCF's, by up to 0.6 eV, and some metals' were off by as large a share or more. A small shift whose initial- and final-state parts nearly cancel can be off by a larger one. A member with unlike atoms of an element gives the sort that its note names. Unless the quantity names an element, that atom can be of another element from one member to the next, as the one that binds comes first. Outside metals each face has its own zero, its vacuum level, so a change of binding energy between faces includes that of their potentials, and spectra wouldn't show it as it stands. Members can differ in their site and coverage, and their own records have the known errors."], "members": [{"member": "bare monoclinic HfO₂(001)", "note": "4f7/2 of surface Hf bonded to 4 O, and to 2 Cl of the species; its sort is unchecked against measurements", "r²SCAN": 0.32, "HSE06": 0.33, "PBEsol": 0.31}, {"member": "fluorinated monoclinic HfO₂(001), with 7.6 bridging F per nm²", "note": "4f7/2 of surface Hf bonded to 4 O and 2 F, and to Cl of the species; its own record has a doubt; its sort is unchecked against measurements", "r²SCAN": 0.51, "HSE06": 0.55, "PBEsol": 0.46}, {"member": "aminated monoclinic HfO₂(001), with 3.8 bridging NH₂ and 3.8 bridging OH per nm²", "note": "4f7/2 of surface Hf bonded to 5 O and N, and to Cl of the species; its sort is unchecked against measurements", "r²SCAN": 0.26, "HSE06": 0.29, "PBEsol": 0.23}, {"member": "hydroxylated monoclinic HfO₂(001), with 7.6 bridging OH per nm²", "note": "4f7/2 of surface Hf bonded to 6 O, and to Cl of the species; its sort is unchecked against measurements", "r²SCAN": 0.44, "HSE06": 0.47, "PBEsol": 0.4}], "agreement": {"margin": 0.1, "all methods": {"on_each_member's_sign": {"agree": 4, "disagree": 0}, "on_each_pair's_order": {"agree": 3, "disagree": 0, "too_close_to_tell": 3}}, "HSE06 against r²SCAN": {"on_each_member's_sign": {"agree": 4, "disagree": 0}, "on_each_pair's_order": {"agree": 4, "disagree": 0, "too_close_to_tell": 2}, "mean_difference": 0.0275, "mean_absolute_difference_as_percent_of_the_mean_size": 7.2, "mean_absolute_difference_in_changes_between_members_as_percent_of_their_mean_size": 10.3}, "PBEsol against r²SCAN": {"on_each_member's_sign": {"agree": 4, "disagree": 0}, "on_each_pair's_order": {"agree": 3, "disagree": 0, "too_close_to_tell": 3}, "mean_difference": -0.0325, "mean_absolute_difference_as_percent_of_the_mean_size": 8.5, "mean_absolute_difference_in_changes_between_members_as_percent_of_their_mean_size": 14.9}}}]}